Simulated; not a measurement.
{"formula": "Cu4HfTe4", "space_group": "I-42m", "property": "Seebeck coefficient against doping and temperature", "of": {"carriers": "electrons"}, "method": {"name": "Boltzmann equation at a constant relaxation time, on HSE06's bands with spin–orbit coupling, as our own script fitted them to its levels and r²SCAN's", "program": "The DFT code and BoltzTraP2 26.3.1", "known_error": "In our only tests with gaps over 1 eV in r²SCAN, on three oxides and TiCoSb, whose gaps reach 2.2 eV, it fell short of all 14 measured coefficients, typically by a third."}, "notes": ["BoltzTraP2 interpolated the bands from 188 k-points that symmetry leaves distinct, and misses further points near the edges by about 2 meV.", "Each mass is that of one parabolic band with as many electrons and the same conductivity or Seebeck coefficient.", "The values without an axis are for grains of all orientations side by side.", "While one sign of carrier conducts, the coefficient depends on how the relaxation time changes with energy, and not on its length. The second set of values has scattering in proportion to the density of states, which in doped crystals missed measurements by more, nearly always falling short, and sometimes had the wrong sign.", "The highest power factor is sought among the dopings of 10¹⁷ to 10²¹ per cm³ that give the coefficient the carriers' own sign, and leave the Fermi level within 0.5 eV of the gap.", "Doping only moves the Fermi level in the static crystal's bands, which is crude at 10²¹ per cm³. Phonon drag and polarons are left out, and whether the crystal can be so doped or so heated isn't calculated.", "The remaining notes are on the crystal's structure and ground state.", "r²SCAN+rVV10 puts Cu's and Ag's filled d levels too high, so such a compound's gap is typically 0.6 to 1.1 eV too narrow, and can close."], "caution": "Some of these results are doubtful; see the notes after them.", "structure": {"cell": {"a": 5.973, "c": 12.214}, "sites": [["Cu", "4c", 0, 0.5, 0], ["Cu", "4e", 0, 0, 0.2327], ["Hf", "2a", 0, 0, 0], ["Te", "8i", 0.2357, 0.2357, 0.3721]], "relaxed_in": "r²SCAN+rVV10", "starting_structure": "a calculated one from the Alexandria database"}, "values": {"net_doping_per_cm3": [1e+18, 1e+19, 1e+20, 1e+21], "seebeck_coefficient_microvolt_per_K": {"300 K": [-571, -373, -187, -51], "600 K": [-660, -462, -267, -99], "900 K": [-711, -513, -317, -136]}, "seebeck_coefficient_with_scattering_by_density_of_states_microvolt_per_K": {"300 K": [-522, -326, -144, -22], "600 K": [-610, -412, -219, -51], "900 K": [-656, -458, -262, -78]}, "seebeck_coefficient_by_axis_microvolt_per_K": {"a": {"300 K": [-588, -390, -204, -57], "600 K": [-678, -480, -284, -111], "900 K": [-729, -530, -334, -150]}, "c": {"300 K": [-559, -361, -173, -43], "600 K": [-643, -445, -251, -84], "900 K": [-692, -494, -298, -118]}}, "conductivity_over_relaxation_time_1e18_per_ohm_m_s": {"300 K": [0.03, 0.3, 3.0, 27], "600 K": [0.029, 0.29, 2.8, 25], "900 K": [0.026, 0.26, 2.6, 23]}, "conductivity_over_relaxation_time_by_axis_1e18_per_ohm_m_s": {"a": {"300 K": [0.019, 0.19, 2.0, 22], "600 K": [0.021, 0.21, 2.1, 21], "900 K": [0.02, 0.2, 2.0, 20]}, "c": {"300 K": [0.053, 0.53, 5.0, 37], "600 K": [0.045, 0.44, 4.3, 34], "900 K": [0.037, 0.37, 3.6, 29]}}, "undoped_seebeck_coefficient_microvolt_per_K": {"900 K": -72}, "undoped_seebeck_coefficient_with_scattering_by_density_of_states_microvolt_per_K": {"900 K": 56}, "undoped_seebeck_coefficient_by_axis_microvolt_per_K": {"a": {"900 K": 124}, "c": {"900 K": -376}}, "undoped_conductivity_over_relaxation_time_1e18_per_ohm_m_s": {"900 K": 7.7e-05}, "undoped_conductivity_over_relaxation_time_by_axis_1e18_per_ohm_m_s": {"a": {"900 K": 7e-05}, "c": {"900 K": 9e-05}}, "undoped_carriers_of_each_sign_per_cm3": {"900 K": 1600000000000000.0}, "fermi_level_above_the_conduction_band_bottom_eV": {"300 K": [-0.11, -0.05, 0.02, 0.19], "600 K": [-0.27, -0.15, -0.02, 0.17], "900 K": [-0.46, -0.28, -0.09, 0.14]}, "conductivity_mass_in_electron_masses": {"300 K": [0.93, 0.93, 0.95, 1.0], "600 K": [0.99, 0.99, 1.0, 1.1], "900 K": [1.1, 1.1, 1.1, 1.2]}, "seebeck_mass_in_electron_masses": {"300 K": [1.8, 1.8, 1.8, 1.7], "600 K": [1.8, 1.8, 1.8, 1.8], "900 K": [1.8, 1.8, 1.8, 1.8]}, "highest_power_factor_over_relaxation_time_1e10_W_per_m_K2_s": {"300 K": 11, "600 K": 28, "900 K": 43}, "doping_at_that_power_factor_per_cm3": {"300 K": 2e+20, "600 K": 4e+20, "900 K": 7e+20}, "seebeck_coefficient_at_that_power_factor_microvolt_per_K": {"300 K": -133, "600 K": -151, "900 K": -161}, "gap_of_these_bands_eV": 1.88}, "ground_state": {"method": "r²SCAN+rVV10", "program": "dft", "energy_above_hull_meV_per_atom": 54, "magnetic_order": "none"}, "notes_on_the_results": {"notes": ["The bands are r²SCAN's, corrected by a fit to HSE06's own levels at 47 k-points. Near the edges the fit misses a point that is left out of it by about 8 meV, on average.", "The bands have a gap of 1.88 eV, against a gap of 1.31 eV in r²SCAN with spin–orbit coupling.", "Within 0.3 eV of their bottom, the conduction bands have minima at a point near k = (0.13, 0.12, 1) (one valley, in one spin–orbit branch) and at a point near k = (0.07, 0, 0.99) (one valley, in one spin–orbit branch, 0.21 eV higher). Here k is in the reciprocal axes of the conventional cell. Valleys with a barrier of under 15 meV between them count as one. Where the coupling parts the spins, a valley that is named for a point may lie beside it.", "The undoped values hang on the gap, and the coefficient above all on the assumption that electrons and holes have the same relaxation time. At 900 K the two sets disagree even in its sign, so the bands alone don't settle it. At 900 K they hold only for a perfect crystal, since a real one's defects can outnumber so few carriers. At 900 K the coefficient can be tens of μV/K off, since the sums count no state over 18 kT from the Fermi level. At 300 and 600 K the gap is too wide for the sums to give them."]}, "run_times": {"this_property": ["r²SCAN single point, 2 runs (9 atoms): 8 s (75 k-points) and 18 s (200 k-points) on 4 vCPUs (AMD EPYC).", "r²SCAN single point with band energies, 3 runs (9 atoms, 75 k-points): from 11 s (bands at 6 k-points) to 26 s (bands at 49 k-points) on 4 vCPUs (AMD EPYC), summing to 54 s.", "r²SCAN+SOC single point with band energies, 5 runs (9 atoms, 75 k-points): from 17 s (bands at 23 k-points) to 64 s (bands at 71 k-points) on 16 vCPUs, summing to 2.6 min.", "r²SCAN+SOC single point with band energies, 2 runs (9 atoms, 75 k-points): 32 s (bands at 5 k-points) and 32 s (bands at 4 k-points) on 4 vCPUs (Intel Xeon).", "Gaussian-process model of a hybrid's correction to the bands, 4 runs: 1 to 3 s each on 4 vCPUs (AMD EPYC), summing to 8 s.", "HSE06+SOC single point with band energies, 3 runs (9 atoms, 16 k-points, light settings): from 2.1 min (bands at 12 k-points) to 3.4 min (bands at 18 k-points) on 16 vCPUs (AMD EPYC), summing to 8.2 min.", "BoltzTraP2, band interpolation and Boltzmann transport (9 atoms, 18 bands, 188 irreducible k-points): 6 s on 4 vCPUs (AMD EPYC).", "BoltzTraP2, band interpolation and search for valleys (9 atoms, 18 bands, 188 irreducible k-points): 2 s on 4 vCPUs (AMD EPYC).", "Together these used 3.1 vCPU-hours."]}}